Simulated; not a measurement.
{"formula": "Rh4Pd5Si4", "space_group": "I4/m", "property": "plasma frequency and Fermi velocity", "method": {"name": "r²SCAN", "program": "The DFT code and BoltzTraP2 26.3.1", "known_error": "In our tests on 28 metals, its plasma frequencies missed the measured ones by 13% in the median and were mostly too high, most of all in the magnets Fe and FeSn, at 1.7 and 2.6 times the measured."}, "notes": ["BoltzTraP2 interpolated the bands from 1311 irreducible k-points. The sums over the Fermi surface are at 300 K, without spin–orbit coupling. The plasma frequency is Drude's, unscreened. All electrons are taken to have one mean free path λ, which isn't calculated. Correlations that make electrons heavier are left out."], "values": {"plasma_frequency_eV": 3.32, "rms_fermi_velocity_1e5_m_per_s": 3.22, "resistivity_times_mean_free_path_1e-16_ohm_m2": 15.7, "lowest_plasma_frequency_eV": 3.12, "highest_plasma_frequency_eV": 3.69, "resistivity_times_mean_free_path_along_best_axis_1e-16_ohm_m2": 12.4, "resistivity_times_mean_free_path_along_worst_axis_1e-16_ohm_m2": 18.1}, "structure": {"cell": {"a": 9.649, "c": 3.866}, "sites": [["Rh", "8h", 0.1107, 0.401, 0], ["Pd", "2a", 0, 0, 0], ["Pd", "8h", 0.3133, 0.6157, 0], ["Si", "8h", 0.0839, 0.7513, 0]], "relaxed_in": "r²SCAN", "starting_structure": "a calculated one from the Alexandria database"}, "ground_state": {"method": "r²SCAN", "program": "dft", "energy_above_hull_meV_per_atom": 98, "magnetic_order": "none"}, "notes_on_the_results": {"notes": ["The plasma frequency is 3.12 eV in the ab plane and 3.69 along c, with a root mean square of 3.32. On their own k-mesh, these sums have 0.56 states per eV and atom at the Fermi level.", "The resistivity times λ is 18.1 × 10⁻¹⁶ Ω m² in the ab plane and 12.4 along c, with a harmonic mean of 15.7."]}, "run_times": {"this_property": ["r²SCAN single point with band energies, 8 runs (13 atoms, 320 k-points): from 7 s (bands at 60 k-points) to 35 s (bands at 655 k-points) on 16 vCPUs, summing to 3.2 min.", "BoltzTraP2, band interpolation and Boltzmann transport, 4 runs (13 atoms, 6 bands): from 4 s (60 irreducible k-points) to 14 s (1,311 irreducible k-points) on 4 vCPUs (AMD EPYC), summing to 29 s.", "Together these used 53 vCPU-minutes."]}}